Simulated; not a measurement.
{"formula": "CsAlVO(PO4)2·H2O", "space_group": "P2_1/c", "property": "orbital make-up of the electronic states", "method": {"name": "r²SCAN+U (U = 1 eV on V), with Löwdin's projections of the states", "program": "our DFT code", "known_error": "In our tests on eleven compounds of Cr to Ni, VASP's U, which acts on other orbitals than our DFT code's, gave the d states 1 to 9 points more of the valence edge, in one made the lowest empty state another band's, and moved the d states' centre up by up to 0.4 eV and the anion's p down by up to 0.6 in the five where those were compared, while another choice of orbitals often changes a share by 10 to 60% of itself."}, "notes": ["Our DFT code projects the states on free atoms' orbitals, made orthogonal by Löwdin's method, and our own script averages over energy, so counts and shares are approximate.", "A shell's centre is the mean energy of the middle 80% of its filled states, over all its element's atoms, and its marks are the means around their 10% and 90% points. Its count includes its share of the bonds, so a formally empty shell has one too.", "What a shell has below the lowest energy that is counted, as in the 2s bands of N, O and F, is left out, so its count can be short.", "Energies are from the valence-band top, and states are counted down to −12 eV, or −17 for Cs 5p. A shell may have gaps between its marks, so its centre is a mean and needn't be a level. Weight in a distant band can pull a mark far out, and the centre too.", "The U lowers the filled states of the shell that it acts on and raises the empty ones, so these figures depend on its size.", "The shares of the highest filled and the lowest empty state are means over any states that are degenerate with them. Those within 0.3 eV can differ, since a flatter band nearby can outweigh that state.", "The rest of the states lies in shells that aren't named, such as most elements' outer s, or in no orbital, as between the atoms. Most metals' empty p shells aren't projected on, so their neighbours' counts and shares take in part of that weight.", "The empty d shell of Cs isn't projected on, so the other atoms' shares take in part of that weight.", "These states are calculated without spin–orbit coupling, which would split Cs 5p.", "The remaining notes are on the crystal's structure and ground state.", "r²SCAN+U can choose the wrong magnetic order, or give one to a crystal that really has none.", "A U can give moments to a compound with one d electron that really has none, as it does the metal SrVO₃, and VO₂, whose ions really pair."], "caution": "The crystal's structure or ground state is in some doubt; see the notes after the results.", "structure": {"cell": {"a": 8.033, "b": 8.102, "c": 14.22, "beta": 106.65}, "sites": [["Cs", "4e", 0.171, 0.03, 0.2909], ["Al", "4e", 0.2148, 0.0354, 0.9673], ["V", "4e", 0.2868, 0.5538, 0.1418], ["H", "4e", 0.4751, 0.1462, 0.4989], ["H", "4e", 0.4728, 0.2238, 0.5989], ["P", "4e", 0.0063, 0.2229, 0.5406], ["P", "4e", 0.4975, 0.1074, 0.8542], ["O", "4e", 0.0621, 0.6185, 0.4213], ["O", "4e", 0.1011, 0.2205, 0.9654], ["O", "4e", 0.1343, 0.1451, 0.6303], ["O", "4e", 0.1465, 0.6109, 0.0064], ["O", "4e", 0.206, 0.6718, 0.2067], ["O", "4e", 0.3389, 0.0547, 0.8872], ["O", "4e", 0.3441, 0.5045, 0.5864], ["O", "4e", 0.4594, 0.1215, 0.5629], ["O", "4e", 0.4671, 0.0684, 0.7466], ["O", "4e", 0.4728, 0.7088, 0.122]], "relaxed_in": "r²SCAN+U (U = 1 eV on V)", "starting_structure": "a calculated one from the Materials Project"}, "values": {"filled_shells": {"Cs 5p": {"electrons_per_atom": 6.0, "centre_eV": -7.15, "lower_mark_eV": -7.4, "upper_mark_eV": -6.0}, "Al 3p": {"electrons_per_atom": 0.7, "centre_eV": -6.6, "lower_mark_eV": -9.7, "upper_mark_eV": -3.6}, "V 3d": {"electrons_per_atom": 3.0, "centre_eV": -3.15, "lower_mark_eV": -6.4, "upper_mark_eV": 0.0}, "H 1s": {"electrons_per_atom": 0.3, "centre_eV": -8.44, "lower_mark_eV": -9.2, "upper_mark_eV": -5.4}, "P 3p": {"electrons_per_atom": 1.1, "centre_eV": -6.86, "lower_mark_eV": -8.3, "upper_mark_eV": -4.1}, "O 2p": {"electrons_per_atom": 5.0, "centre_eV": -4.43, "lower_mark_eV": -8.3, "upper_mark_eV": -2.3}}, "shares_within_0.3_eV_of_the_valence_band_top_percent": {"V 3d": 74, "O 2p": 23, "P 3p": 1, "the rest": 2}, "shares_within_0.3_eV_of_the_conduction_band_bottom_percent": {"V 3d": 69, "O 2p": 26, "the rest": 4}, "shares_of_the_highest_filled_state_percent": {"V 3d": 73, "O 2p": 24, "P 3p": 1, "the rest": 2}, "shares_of_the_lowest_empty_state_percent": {"V 3d": 69, "O 2p": 26, "P 3p": 1, "the rest": 4}}, "ground_state": {"method": "r²SCAN+U", "program": "our DFT code", "energy_above_hull_meV_per_atom": 0, "magnetic_order": "antiferromagnetic", "kind_of_order_is_decided_in_this_method": false}, "notes_on_the_results": {"notes": ["The highest energy at which Cs 5p holds most of the states is −7.01 eV, with no empty range between that and the next filled states.", "The remaining notes are on the crystal's structure and ground state.", "The magnetic order is undecided, since the lowest states are too close to rank with confidence.", "The gap depends on the order: in r²SCAN+U and on the same k-points, another state, with a net moment of 0.5 μB per formula unit, has a gap that is 0.11 eV narrower.", "The electrons with a U may settle in several states, and this is the lowest that a search found in this cell."]}, "run_times": {"this_property": ["Our DFT code, r²SCAN+U single point with density of states (68 atoms, 36 k-points, 224-point k-mesh for the density of states, spin-polarised): 18 min on 16 vCPUs (AMD EPYC)."]}}